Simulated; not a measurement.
{"series": "Rh(MeCp)(chd)* → Rh(cyclo[CH2CHCHCHCHCH])(MeCp)* + H* (MeCp is methylcyclopentadienyl, C6H7) (chd is 1,3-cyclohexadiene, C6H8), on the clean faces of conductors", "what_changes": "the face", "about": "These values are gathered from the members' own records, and the series may have further members that aren't given here. A pair of members is compared in the methods that have both. The methods disagree on it if two put it in opposite orders, each by more than any stated margin, and it's otherwise too close to tell if one is within that margin. Signs are counted likewise. A percentage is null where the mean size is within the margin. Agreement between methods doesn't show that they're right.", "quantities": [{"quantity": "the reaction's energy, in eV", "methods_and_checks": ["Plane-wave PAW DFT. rev-vdW-DF2 made the structures and vibrations, from starts that learned potentials proposed, and r²SCAN+rVV10, optB88-vdW and RPBE are single points on those structures. optB88-vdW is close kin to rev-vdW-DF2, so their agreement shows little, and RPBE has no dispersion, so it binds large fragments too weakly. A star marks what is adsorbed. Each fragment is alone in its cell on a clean face, where a film that grows is crowded and rough. Energies are electronic, with no zero-point energy unless they say so. Against 9 binding energies of H, O and small molecules on Ru, Rh and Ir, derived from measurements, the mean absolute error was 0.33 eV (29% of the mean size) in rev-vdW-DF2, 0.49 (43%) in r²SCAN+rVV10, 0.33 (29%) in optB88-vdW and 0.29 (25%) in RPBE. In rev-vdW-DF2, all of them were too strong. RPBE's error is mostly that of NH₃ and two alkanes, which it binds too weakly or not at all. In rev-vdW-DF2, 7 differences between them of over 0.2 eV (0.61 on average) were 25% off, and 100% had the right sign. So rev-vdW-DF2 missed our pass mark (0.2 eV and 25%, with differences under 50% off and 85% right in sign). Trends between faces are barely tested. No measured case had a halogen, a precursor or a large ligand, or was on Mo or a compound. In all 26 whole reactions that were checked against tabulated enthalpies (of metal halides, carbonyls and RuO₄), all four methods put the way from the gaseous precursor to the film too far uphill, by a mean 1.6 to 1.9 eV a molecule (47% to 57% of the mean size). Their spread doesn't show this error, and how it's shared among the steps is unknown."], "members": [{"member": "Rh(100)", "note": "Rh(MeCp)(chd)* is taken as it lands from the gas, with no full bond from its Rh to the slab. A form with one may be much lower, and may be the one in which it lands on another face. ", "rev-vdW-DF2": -3.05, "r²SCAN+rVV10": -3.41, "optB88-vdW": -2.95, "RPBE": -1.76}, {"member": "Rh(111)", "note": "Rh(MeCp)(chd)* is taken as it lands from the gas, with no full bond from its Rh to the slab. A form with one may be much lower, and may be the one in which it lands on another face. Rh(cyclo[CH2CHCHCHCHCH])(MeCp)* has a ring that lies on the slab, and holds its Rh by only one carbon, so it's well on the way to splitting.", "rev-vdW-DF2": -2.38, "r²SCAN+rVV10": -2.69, "optB88-vdW": -2.24, "RPBE": -0.91}, {"member": "Rh(211)", "note": "Rh(MeCp)(chd)* has a ring that lies on the slab, and holds its Rh by only one carbon, so it's well on the way to splitting. Rh(cyclo[CH2CHCHCHCHCH])(MeCp)* is 0.49 eV higher in rev-vdW-DF2 in the lowest pose found with no bond past the usual limit. Rh(cyclo[CH2CHCHCHCHCH])(MeCp)* has a ring that lies on the slab, and holds its Rh by only one carbon, so it's well on the way to splitting.", "rev-vdW-DF2": -1.94, "r²SCAN+rVV10": -2.05, "optB88-vdW": -1.89, "RPBE": -2.2}], "agreement": {"margin": 0.05, "all methods but RPBE": {"on_each_member's_sign": {"agree": 3, "disagree": 0}, "on_each_pair's_order": {"agree": 3, "disagree": 0}}, "all methods": {"on_each_member's_sign": {"agree": 3, "disagree": 0}, "on_each_pair's_order": {"agree": 1, "disagree": 2}}, "r²SCAN+rVV10 against rev-vdW-DF2": {"on_each_member's_sign": {"agree": 3, "disagree": 0}, "on_each_pair's_order": {"agree": 3, "disagree": 0}, "mean_difference": -0.26, "mean_absolute_difference_as_percent_of_the_mean_size": 10.6, "mean_absolute_difference_in_changes_between_members_as_percent_of_their_mean_size": 22.5}, "optB88-vdW against rev-vdW-DF2": {"on_each_member's_sign": {"agree": 3, "disagree": 0}, "on_each_pair's_order": {"agree": 3, "disagree": 0}, "mean_difference": 0.0967, "mean_absolute_difference_as_percent_of_the_mean_size": 3.9, "mean_absolute_difference_in_changes_between_members_as_percent_of_their_mean_size": 8.1}, "RPBE against rev-vdW-DF2": {"on_each_member's_sign": {"agree": 3, "disagree": 0}, "on_each_pair's_order": {"agree": 1, "disagree": 2}, "mean_difference": 0.833, "mean_absolute_difference_as_percent_of_the_mean_size": 41.0, "mean_absolute_difference_in_changes_between_members_as_percent_of_their_mean_size": 155.9}}}, {"quantity": "the barrier, as the rise from the reactants to the highest of them, the top and the products, in eV", "methods_and_checks": ["Plane-wave PAW DFT. rev-vdW-DF2 made the structures and vibrations, from starts that learned potentials proposed, and r²SCAN+rVV10, optB88-vdW and RPBE are single points on those structures. optB88-vdW is close kin to rev-vdW-DF2, so their agreement shows little, and RPBE has no dispersion, so it binds large fragments too weakly. A star marks what is adsorbed. Each fragment is alone in its cell on a clean face, where a film that grows is crowded and rough. Energies are electronic, with no zero-point energy unless they say so. Against 15 barriers of small molecules on Ru, Rh, Ir and NiAl, derived from measurements (three are those of functionals that match molecular beams, one of them RPBE), the mean absolute error was 0.41 eV (46% of the mean size) in rev-vdW-DF2, 0.50 (55%) in r²SCAN+rVV10, 0.35 (39%) in optB88-vdW and 0.16 (18%) in RPBE. On average rev-vdW-DF2 put the 7 from the gas 0.56 eV (77%) too low, the 5 splittings on the surface 0.29 eV (31%) too low and the 3 recombinations 0.28 eV (22%) too high. In rev-vdW-DF2, 29 differences between them of over 0.2 eV (0.87 on average) were 58% off, and 86% had the right sign. So rev-vdW-DF2 missed our pass mark (0.2 eV and 25%, with differences under 50% off and 85% right in sign). RPBE met it. Trends between faces are barely tested. No measured case had a halogen, a precursor or a large ligand, or was on Mo or a silicide. In all 26 whole reactions that were checked against tabulated enthalpies (of metal halides, carbonyls and RuO₄), all four methods put the way from the gaseous precursor to the film too far uphill, by a mean 1.6 to 1.9 eV a molecule (47% to 57% of the mean size). Their spread doesn't show this error, and how it's shared among the steps is unknown."], "members": [{"member": "Rh(100)", "note": "Rh(MeCp)(chd)* is taken as it lands from the gas, with no full bond from its Rh to the slab. A form with one may be much lower, and may be the one in which it lands on another face. ", "rev-vdW-DF2": 0.85, "r²SCAN+rVV10": 0.86, "optB88-vdW": 0.91, "RPBE": 0.96}, {"member": "Rh(111)", "note": "Rh(MeCp)(chd)* is taken as it lands from the gas, with no full bond from its Rh to the slab. A form with one may be much lower, and may be the one in which it lands on another face. Rh(cyclo[CH2CHCHCHCHCH])(MeCp)* has a ring that lies on the slab, and holds its Rh by only one carbon, so it's well on the way to splitting.", "rev-vdW-DF2": 0.72, "r²SCAN+rVV10": 0.77, "optB88-vdW": 0.74, "RPBE": 0.61}, {"member": "Rh(211)", "note": "The reactants are still whole on both sides of this saddle, so it only changes how they're bound. Rh(MeCp)(chd)* has a ring that lies on the slab, and holds its Rh by only one carbon, so it's well on the way to splitting. Rh(cyclo[CH2CHCHCHCHCH])(MeCp)* is 0.49 eV higher in rev-vdW-DF2 in the lowest pose found with no bond past the usual limit. Rh(cyclo[CH2CHCHCHCHCH])(MeCp)* has a ring that lies on the slab, and holds its Rh by only one carbon, so it's well on the way to splitting.", "rev-vdW-DF2": 0.25, "r²SCAN+rVV10": 0.36, "optB88-vdW": 0.22, "RPBE": 0.0}], "agreement": {"margin": 0.05, "all methods but RPBE": {"on_each_member's_sign": {"agree": 3, "disagree": 0}, "on_each_pair's_order": {"agree": 3, "disagree": 0}}, "all methods": {"on_each_member's_sign": {"agree": 2, "disagree": 0, "too_close_to_tell": 1}, "on_each_pair's_order": {"agree": 3, "disagree": 0}}, "r²SCAN+rVV10 against rev-vdW-DF2": {"on_each_member's_sign": {"agree": 3, "disagree": 0}, "on_each_pair's_order": {"agree": 3, "disagree": 0}, "mean_difference": 0.0567, "mean_absolute_difference_as_percent_of_the_mean_size": 9.3, "mean_absolute_difference_in_changes_between_members_as_percent_of_their_mean_size": 16.7}, "optB88-vdW against rev-vdW-DF2": {"on_each_member's_sign": {"agree": 3, "disagree": 0}, "on_each_pair's_order": {"agree": 3, "disagree": 0}, "mean_difference": 0.0167, "mean_absolute_difference_as_percent_of_the_mean_size": 6.0, "mean_absolute_difference_in_changes_between_members_as_percent_of_their_mean_size": 15.0}, "RPBE against rev-vdW-DF2": {"on_each_member's_sign": {"agree": 2, "disagree": 0, "too_close_to_tell": 1}, "on_each_pair's_order": {"agree": 3, "disagree": 0}, "mean_difference": -0.0833, "mean_absolute_difference_as_percent_of_the_mean_size": 25.8, "mean_absolute_difference_in_changes_between_members_as_percent_of_their_mean_size": 60.0}}}]}